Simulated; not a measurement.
{"formula": "Zn2V2O7", "space_group": "C2/c", "property": "Seebeck coefficient against doping and temperature", "of": {"carriers": "electrons"}, "method": {"name": "Boltzmann equation at a constant relaxation time, on r²SCAN's bands with spin–orbit coupling", "program": "The DFT code and BoltzTraP2 26.3.1", "known_error": "In our only tests with gaps over 1 eV in r²SCAN, on three oxides and TiCoSb, whose gaps reach 2.2 eV, it fell short of all 14 measured coefficients, typically by a third. Our checks add no k-points between the lines that a note describes, so a value can occasionally be off by several times what they show, above all where many bands cross near an edge, as in a supercell."}, "notes": ["Each mass is that of one parabolic band with as many electrons and the same conductivity or Seebeck coefficient.", "The values without an axis are for grains of all orientations side by side. In so low a symmetry the axes are the conductivity's principal ones, which are found anew at each doping and temperature.", "While one sign of carrier conducts, the coefficient depends on how the relaxation time changes with energy, and not on its length. The second set of values has scattering in proportion to the density of states, which in doped crystals missed measurements by more, nearly always falling short, and sometimes had the wrong sign.", "The highest power factor is sought among the dopings of 10¹⁷ to 10²¹ per cm³ that give the coefficient the carriers' own sign, and leave the Fermi level within 0.5 eV of the gap.", "Doping only moves the Fermi level in the static crystal's bands, which is crude at 10²¹ per cm³. Phonon drag and polarons are left out, and whether the crystal can be so doped or so heated isn't calculated.", "The remaining notes are on the crystal's structure and ground state.", "In our tests on thirteen oxides of pentavalent V, the gap in r²SCAN was from 13% narrower than the measured one to 30% wider, and more often wider."], "structure": {"cell": {"a": 7.47, "b": 8.262, "c": 10.1, "beta": 111.62}, "sites": [["Zn", "8f", 0.1773, 0.0744, 0.4791], ["V", "8f", 0.2436, 0.255, 0.7936], ["O", "4e", 0, 0.6879, 0.25], ["O", "8f", 0.1108, 0.096, 0.105], ["O", "8f", 0.2156, 0.2703, 0.3618], ["O", "8f", 0.2169, 0.4163, 0.1143]], "relaxed_in": "r²SCAN", "starting_structure": "a calculated one from the Materials Project"}, "values": {"net_doping_per_cm3": [1e+18, 1e+19, 1e+20, 1e+21], "seebeck_coefficient_microvolt_per_K": {"300 K": [-703, -504, -306, -110], "600 K": [-755, -557, -358, -159], "900 K": [-785, -587, -388, -189]}, "seebeck_coefficient_with_scattering_by_density_of_states_microvolt_per_K": {"300 K": [-691, -493, -294, -95], "600 K": [-737, -538, -339, -138], "900 K": [-765, -566, -367, -167]}, "seebeck_coefficient_by_axis_microvolt_per_K": {"best conducting": {"300 K": [-702, -504, -305, -110], "600 K": [-757, -558, -360, -162], "900 K": [-786, -588, -389, -190]}, "second": {"300 K": [-703, -504, -306, -108], "600 K": [-748, -549, -351, -149], "900 K": [-776, -577, -379, -179]}, "third": {"300 K": [-712, -514, -317, -131], "600 K": [-787, -589, -391, -197], "900 K": [-825, -627, -428, -232]}}, "conductivity_over_relaxation_time_1e18_per_ohm_m_s": {"300 K": [0.0096, 0.096, 0.95, 8.8], "600 K": [0.0078, 0.078, 0.77, 7.0], "900 K": [0.0062, 0.062, 0.61, 5.6]}, "conductivity_over_relaxation_time_by_axis_1e18_per_ohm_m_s": {"best conducting": {"300 K": [0.015, 0.15, 1.5, 14], "600 K": [0.012, 0.12, 1.2, 11], "900 K": [0.0096, 0.096, 0.95, 8.7]}, "second": {"300 K": [0.012, 0.12, 1.2, 11], "600 K": [0.0099, 0.099, 0.98, 8.7], "900 K": [0.0075, 0.075, 0.75, 6.7]}, "third": {"300 K": [0.0016, 0.016, 0.15, 1.5], "600 K": [0.0015, 0.015, 0.15, 1.5], "900 K": [0.0014, 0.014, 0.14, 1.4]}}, "fermi_level_above_the_conduction_band_bottom_eV": {"300 K": [-0.16, -0.1, -0.04, 0.05], "600 K": [-0.36, -0.24, -0.12, 0.02], "900 K": [-0.58, -0.4, -0.22, -0.03]}, "conductivity_mass_in_electron_masses": {"300 K": [2.9, 2.9, 3.0, 3.2], "600 K": [3.6, 3.6, 3.6, 4.0], "900 K": [4.6, 4.6, 4.6, 5.0]}, "seebeck_mass_in_electron_masses": {"300 K": [5.1, 5.1, 5.0, 4.1], "600 K": [3.8, 3.8, 3.7, 3.3], "900 K": [3.2, 3.2, 3.2, 2.9]}, "highest_power_factor_over_relaxation_time_1e10_W_per_m_K2_s": {"300 K": 13, "600 K": 18, "900 K": 20}, "doping_at_that_power_factor_per_cm3": {"300 K": 4e+20, "600 K": 7e+20, "900 K": 1e+21}, "seebeck_coefficient_at_that_power_factor_microvolt_per_K": {"300 K": -178, "600 K": -189, "900 K": -192}, "gap_of_these_bands_eV": 2.8}, "ground_state": {"method": "r²SCAN", "program": "dft", "energy_above_hull_meV_per_atom": 0, "magnetic_order": "none"}, "notes_on_the_results": {"notes": ["The bands have a gap of 2.80 eV, against a gap of 2.80 eV without spin–orbit coupling.", "Within 0.3 eV of their bottom, the conduction bands have minima at the zone-boundary point k = (0.5, 0.5, 0) (one valley), at the zone-boundary point k = (0.5, 0.5, −0.5) (2 valleys, 0.19 eV higher) and at a point near k = (0.03, 0.61, −0.04) (2 valleys, 0.23 eV higher). Here k is in the reciprocal axes of the conventional cell. Valleys with a barrier of under 15 meV between them count as one. Where two bands cross, the interpolation can make the crossing look like a valley.", "The sums count the calculated bands' states within 1.2 eV of the band edges, with BoltzTraP2's limit on the Fermi function's argument (fd._FD_XMAX) set to 60. For the second set, our script finds the mean squared velocity at each energy in bins of 0.005 meV, on up to eight randomly shifted k-meshes.", "BoltzTraP2 interpolated the bands from 632 k-points that symmetry leaves distinct, and misses further points near the edges by about 1 meV. The crystal's lattice planes lie up to 9.4 Å apart, so each k-point near a band edge was put on a line of 12 across the zone, at right angles to those planes. As a check, the sums were repeated with lines of half as many, and with a Fourier series that is smoother from one line to the next, each time with other random shifts. That changes the given tables of Seebeck coefficients and conductivities by 1% or less, with a coefficient's size taken as at least 86 μV/K and at most 500."]}, "run_times": {"this_property": ["r²SCAN+SOC single point with band energies, 5 runs (22 atoms, 30 k-points): from 31 s (bands at 44 k-points) to 2.2 min (bands at 202 k-points) on 16 vCPUs, summing to 6.1 min.", "BoltzTraP2, band interpolation and Boltzmann transport, 3 runs (22 atoms, 19 bands): from 20 s (320 irreducible k-points) to 26 s (632 irreducible k-points) on 4 vCPUs (AMD EPYC), summing to 72 s.", "BoltzTraP2, band interpolation and search for valleys (22 atoms, 19 bands, 233 irreducible k-points): 3 s on 4 vCPUs (AMD EPYC).", "Together these used 1.7 vCPU-hours."]}}